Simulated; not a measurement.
{"formula": "C24H24N10O2Pd", "space_group": "P-1", "property": "relaxed structure and formation energy", "method": {"name": "r²SCAN+rVV10", "program": "dft", "known_error": "On molecular and organic crystals with hydrogen in our tests, none with a Hubbard U, it put 14 formation energies 0.1 eV per atom below their measured enthalpies, and made volumes 5% too small, on average. Its competing phases and elements may have used any of our builds. Put on one zero, their energies agreed within 0.13 meV per atom in nine of ten, but about one magnetic run in fifty ended in another state."}, "notes": ["The hull is built from a list of measured and predicted phases of these elements, in the same method. Most of those were relaxed by a learned potential and then loosely by DFT, which in a few left the potential's cell as it was.", "In our tests the cohesive energies of 22 transition metals missed by 0.4 eV per atom on average, and a compound carries its elements' errors in proportion.", "The formation energy leaves out zero-point energy, which matters with so much hydrogen, and in our tests those of compounds rich in N–H bonds lay 0.06 to 0.19 eV per atom below their measured enthalpies.", "The cohesive energy is relative to free atoms, and not to free molecules.", "An organic compound can lie far above the hull and still keep, since its bonds change only over high barriers.", "The groups are judged by their atoms' distances, and leave out bonds to metals.", "A label such as C1 counts that element's sites, in the structure's order.", "The formation energy is relative to fcc Pd (ferromagnetic in r²SCAN+rVV10, unlike the real metal; the moments lower that metal by about 10 meV per Pd atom), graphite, O₂ molecules, N₂ molecules and H₂ molecules.", "Our list of phases has no other structure of this formula, so none was compared."], "caution": "Some of these results are doubtful; see the notes after them.", "structure": {"cell": {"a": 7.714, "b": 8.441, "c": 9.618, "alpha": 74.18, "beta": 70.87, "gamma": 87.4}, "sites": [["Pd", "1a", 0, 0, 0], ["C", "2i", 0.1734, 0.7389, 0.4507], ["C", "2i", 0.1925, 0.9791, 0.2237], ["C", "2i", 0.2117, 0.9062, 0.377], ["C", "2i", 0.2321, 0.5761, 0.1007], ["C", "2i", 0.2455, 0.4493, 0.223], ["C", "2i", 0.245, 0.7629, 0.6575], ["C", "2i", 0.2729, 0.0029, 0.4498], ["C", "2i", 0.2855, 0.9308, 0.5938], ["C", "2i", 0.3323, 0.1752, 0.9883], ["C", "2i", 0.3688, 0.7007, 0.0321], ["C", "2i", 0.486, 0.3032, 0.9109], ["C", "2i", 0.4884, 0.4336, 0.7845], ["O", "2i", 0.2246, 0.3331, 0.6004], ["N", "2i", 0.0563, 0.9248, 0.1939], ["N", "2i", 0.1926, 0.6674, 0.5867], ["N", "2i", 0.2229, 0.1518, 0.9152], ["N", "2i", 0.3218, 0.0968, 0.1323], ["N", "2i", 0.382, 0.4447, 0.2808], ["H", "2i", 0.0301, 0.1636, 0.7186], ["H", "2i", 0.1153, 0.5777, 0.0611], ["H", "2i", 0.1287, 0.6582, 0.3972], ["H", "2i", 0.1427, 0.3486, 0.2781], ["H", "2i", 0.1987, 0.4463, 0.6094], ["H", "2i", 0.2568, 0.2188, 0.8035], ["H", "2i", 0.2568, 0.7018, 0.7687], ["H", "2i", 0.2984, 0.3516, 0.4918], ["H", "2i", 0.3107, 0.1321, 0.3925], ["H", "2i", 0.3281, 1.0027, 0.6556], ["H", "2i", 0.3658, 0.8025, 0.9359], ["H", "2i", 0.3812, 0.4421, 0.7332]], "relaxed_in": "r²SCAN+rVV10", "before_relaxation": {"source": "a measured one from the Crystallography Open Database", "space_group": "P-1", "cell": {"a": 7.77, "b": 8.635, "c": 9.736, "alpha": 73.76, "beta": 72.06, "gamma": 88.65}, "sites": [["Pd", "1a", 0, 0, 0], ["C", "2i", 0.1779, 0.7431, 0.4455], ["C", "2i", 0.1912, 0.9799, 0.2226], ["C", "2i", 0.2108, 0.9077, 0.3745], ["C", "2i", 0.2315, 0.5818, 0.0969], ["C", "2i", 0.2422, 0.4569, 0.2176], ["C", "2i", 0.2479, 0.7673, 0.6496], ["C", "2i", 0.2673, 0.004, 0.4476], ["C", "2i", 0.2822, 0.9325, 0.5887], ["C", "2i", 0.3305, 0.175, 0.991], ["C", "2i", 0.3691, 0.7037, 0.0293], ["C", "2i", 0.4855, 0.3021, 0.9148], ["C", "2i", 0.4893, 0.4317, 0.791], ["O", "2i", 0.2265, 0.3363, 0.6], ["N", "2i", 0.0563, 0.9261, 0.1916], ["N", "2i", 0.1981, 0.6712, 0.5796], ["N", "2i", 0.2214, 0.1512, 0.9185], ["N", "2i", 0.3204, 0.0976, 0.1335], ["N", "2i", 0.3788, 0.449, 0.2752], ["H", "2i", 0.01, 0.139, 0.742], ["H", "2i", 0.1309, 0.5843, 0.0605], ["H", "2i", 0.1387, 0.6775, 0.3956], ["H", "2i", 0.1484, 0.3726, 0.2618], ["H", "2i", 0.199, 0.42, 0.611], ["H", "2i", 0.25, 0.206, 0.831], ["H", "2i", 0.2602, 0.7191, 0.7462], ["H", "2i", 0.286, 0.342, 0.521], ["H", "2i", 0.2951, 0.1168, 0.4013], ["H", "2i", 0.3156, 0.9959, 0.6431], ["H", "2i", 0.3643, 0.7905, 0.9456], ["H", "2i", 0.3918, 0.4362, 0.7507]]}}, "values": {"formation_energy_eV_per_atom": -0.092, "energy_above_hull_meV_per_atom": 188, "cohesive_energy_eV_per_atom": 5.0, "band_gap_eV": 1.97, "gap_is_direct": false, "least_direct_gap_eV": 1.98, "density_g_per_cm3": 1.73, "volume_Å3_per_atom": 9.32, "magnetic_order": "none", "covalent_groups_of_non_metals_per_formula_unit": {"C12H10N5": 2, "H2O": 2}, "dimensions_of_bonding": 0, "is_polar": false, "nearest_neighbours_Å": {"O–H": 0.98, "N–H": 1.02, "C–H": 1.08, "C–N": 1.31, "C–C": 1.39, "Pd–N": 1.98}, "neighbours": {"Pd": "4 N (2 at 1.98 and 2 at 1.99 Å) [PdN₄ square]", "C1, C5, C6 and C12": "1 H at 1.08 to 1.09 Å, 1 N at 1.33 to 1.34 Å and 1 C at 1.39 to 1.40 Å (N–C–C 123 to 124°)", "C2 and C9": "2 N at 1.31 to 1.34 Å (127 to 128° apart) and 1 C at 1.49 Å", "C3 and C11": "3 C at 1.39 to 1.49 Å", "C4, C7, C8 and C10": "1 H at 1.08 to 1.09 Å and 2 C at 1.39 Å (C–C–C 119°)", "O": "2 H at 0.98 and 0.99 Å (103° apart)", "N1 and N3": "1 H at 1.02 Å, 1 C at 1.31 Å and 1 Pd at 1.98 to 1.99 Å (C–N–Pd 127°)", "N2, N4 and N5": "2 C at 1.33 to 1.34 Å (118 to 123° apart)", "H1": "1 N at 1.02 Å, facing 1 O at 1.94 Å (N–H···O 163°)", "H2, H3, H4, H7, H9, H10, H11 and H12": "1 C at 1.08 to 1.09 Å", "H5 and H8": "1 O at 0.98 to 0.99 Å, facing 1 N at 1.82 to 1.86 Å (O–H···N 160 to 167°)", "H6": "1 N at 1.02 Å, facing 1 O at 2.02 Å (N–H···O 159°)"}, "lowest_mixture_of_other_formulas": [{"formula": "C", "share_of_atoms": 0.352}, {"formula": "NH3", "space_group": "P2_13", "share_of_atoms": 0.328, "formation_energy_eV_per_atom": -0.365, "structure_is_from": "the Materials Project"}, {"formula": "NH4CH2O2N", "space_group": "Ibam", "share_of_atoms": 0.18, "formation_energy_eV_per_atom": -0.731, "structure_is_from": "the Materials Project"}, {"formula": "C3H6N6", "space_group": "P2_1/c", "share_of_atoms": 0.123, "formation_energy_eV_per_atom": -0.23}, {"formula": "Pd", "share_of_atoms": 0.016}], "energy_above_that_mixture_meV_per_atom": 188}, "measured": ["Measured at 150 K: a = 7.770 Å, b = 8.635 Å, c = 9.736 Å, α = 73.76°, β = 72.06° and γ = 88.65° (Kopylovich et al., Dalton Transactions, 2009; COD 7001079). The relaxed volume is 4.5% smaller. In the measured cell, the relaxed fractional coordinates put every atom but H within 0.09 Å of its measured place, and every H within 0.28 Å. A measured place of H is often rough, above all where it was found with X-rays, which hardly see H and put it too near the atom that it is bonded to."], "notes_on_the_results": {"notes": ["DFT reaches this structure both by itself and after a learned potential has taken the relaxation's first steps. No distortion of lower symmetry was looked for, except any that an order of spins or orbitals brings, so the crystal may be unstable against one.", "The strongest bonds, judged by their lengths, form separate PdC₂₄N₁₀H₂₀ and H₂O groups, and the shortest contact between those is N–H at 1.82 Å. Between atoms other than H it is O–N at 2.79 Å.", "No moments survive from a start with parallel spins.", "The band gap is indirect, from the zone-boundary point k = (0, 0, 0.5) to the zone-boundary point k = (0, 0.5, 0). The least direct gap lies at the zone-boundary point k = (0, 0.5, 0). Here k is in the reciprocal axes of the conventional cell.", "In our tests on crystals of molecules, so narrow a gap in r²SCAN+rVV10 was typically 25 to 40% narrower than HSE06's."]}, "run_times": {"relaxation_and_ground_state": ["The learned potential PET-MAD, first guess at the structure, which DFT may not use (61 atoms): 27 s on 4 vCPUs (Intel Xeon).", "r²SCAN+rVV10 single point, 2 runs (61 atoms, 18 k-points, spin-polarised): 10 to 18 s each on 16 vCPUs.", "r²SCAN+rVV10 relaxation, 5 runs (61 atoms): from 10 s (18 k-points, 2 steps) to 88 s (18 k-points, 15 steps) on 16 vCPUs, summing to 3.1 min.", "r²SCAN+rVV10 single point with band energies, 2 runs (61 atoms, 18 k-points): 18 s (bands at 29 k-points) and 36 s (bands at 76 k-points) on 16 vCPUs (AMD EPYC).", "Together these used 73 vCPU-minutes."]}}